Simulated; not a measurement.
{"formula": "Ca2Cu(PO4)2", "space_group": "C2/m", "property": "magnetic ground state among collinear orders", "method": {"name": "r²SCAN", "program": "dft", "known_error": "On insulators without a U in our tests, it told rightly whether a magnet has a net moment or is an antiferromagnet in 124 of 135, missed measured ordered moments by 0.4 μB on average, and gave an order to 9 of 22 that really have none. Its competing phases and elements may have used one too. Put on one zero, their energies agreed within 0.13 meV per atom in nine of ten, but about one magnetic run in fifty ended in another state."}, "notes": ["The moments are spins alone, and a site's is that within a sphere whose radius is about 0.4 of its atom's shortest bond.", "A label such as O3 counts that element's sites, in the structure's order."], "caution": "Some of these results are doubtful; see the notes after them.", "values": {"magnetic_order": "antiferromagnetic", "kind_of_order_is_decided_in_this_method": true, "net_moment_μB_per_formula_unit": 0.0, "site_moments_μB": {"Cu": [0.68, -0.68], "O3": [0.05, -0.05]}, "list_of_orders": [{"order": "spins opposed in all of the Cu–Cu pairs at 5.03 Å, half at 6.08 Å and all at 6.31 Å", "energy_meV_per_magnetic_atom": -16.7}, {"order": "the ground state's order (spins opposed in all of the Cu–Cu pairs at 5.03 Å, half at 6.08 Å and none at 6.31 Å)", "energy_meV_per_magnetic_atom": -16.7}, {"order": "spins opposed in none of the Cu–Cu pairs at 5.03 Å, all at 6.08 Å and all at 6.31 Å", "energy_meV_per_magnetic_atom": -0.5}, {"order": "spins opposed in none of the Cu–Cu pairs at 5.03 Å, all at 6.08 Å and none at 6.31 Å", "energy_meV_per_magnetic_atom": -0.5}, {"order": "parallel spins", "energy_meV_per_magnetic_atom": 0}]}, "structure": {"cell": {"a": 11.062, "b": 5.034, "c": 6.315, "beta": 108.64}, "sites": [["Ca", "4i", 0.3338, 0, 0.2769], ["Cu", "2a", 0, 0, 0], ["P", "4i", 0.3477, 0, 0.7802], ["O", "4i", 0.2118, 0, 0.6183], ["O", "4i", 0.4468, 0, 0.6606], ["O", "8j", 0.1372, 0.254, 0.0628]], "relaxed_in": "r²SCAN", "starting_structure": "a calculated one, made by putting other elements into a structure from the Materials Project or the Crystallography Open Database and relaxing it with the learned potential PET-OMat"}, "ground_state": {"method": "r²SCAN", "program": "dft", "energy_above_hull_meV_per_atom": 7}, "notes_on_the_results": {"notes": ["By their coarse meshes of k-points, the list's energies can be several meV off.", "Spins are opposed in all of the Cu–Cu pairs at 5.03 Å and in half at 6.08 Å. The spins form alternating (110) layers, 4.5 Å apart.", "This is the lowest state found from seven collinear starts. The list's distances and energies, per Cu, are from rougher runs with fewer k-points, on the structure relaxed from parallel spins. With the full k-points, and relaxed only where that promised a gain, this state lies 16.7 meV per Cu below parallel spins. Relaxing this order promised next to no gain, so its structure is the one to which the parallel start relaxed. The list leaves out further states, from 0.0 up.", "Without a U, the gap in r²SCAN of a compound with moments on an open d shell can be several times too narrow."]}}